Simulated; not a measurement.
{"formula": "Ba2Si3O8", "space_group": "P2_1", "property": "band gap", "method": {"name": "HSE06, without phonons or spin–orbit coupling, but for the values that name the coupling", "program": "dft"}, "values": {"band_gap_eV": 6.28, "gap_type": "direct", "valence_top_at": "Γ", "conduction_bottom_at": "Γ", "least_direct_gap_eV": 6.28, "band_gap_with_spin_orbit_eV": 6.28}, "structure": {"cell": {"a": 12.471, "b": 4.693, "c": 13.992, "beta": 93.49}, "sites": [["Ba", "2a", 0.0819, 0, 0.1108], ["Ba", "2a", 0.083, 0.9548, 0.6113], ["Ba", "2a", 0.356, 0.4677, 0.5308], ["Ba", "2a", 0.3568, 0.4557, 0.0328], ["Si", "2a", 0.1497, 0.0222, 0.3886], ["Si", "2a", 0.1506, 0.9312, 0.8884], ["Si", "2a", 0.2236, 0.4324, 0.7753], ["Si", "2a", 0.2239, 0.5289, 0.2758], ["Si", "2a", 0.4715, 0.5256, 0.812], ["Si", "2a", 0.4749, 0.5269, 0.3123], ["O", "2a", 0.0293, 0.9532, 0.4153], ["O", "2a", 0.0309, 0.0097, 0.9152], ["O", "2a", 0.1409, 0.6032, 0.8424], ["O", "2a", 0.1468, 0.356, 0.3474], ["O", "2a", 0.184, 0.8576, 0.2899], ["O", "2a", 0.1898, 0.1004, 0.7923], ["O", "2a", 0.213, 0.4495, 0.1659], ["O", "2a", 0.2135, 0.4991, 0.6644], ["O", "2a", 0.2352, 0.9541, 0.9787], ["O", "2a", 0.2347, 0.9819, 0.4778], ["O", "2a", 0.3429, 0.49, 0.8272], ["O", "2a", 0.3457, 0.497, 0.3252], ["O", "2a", 0.4649, 0.9469, 0.5887], ["O", "2a", 0.4657, 0.9445, 0.0901], ["O", "2a", 0.4962, 0.8587, 0.7855], ["O", "2a", 0.4987, 0.3593, 0.7136]], "relaxed_in": "r²SCAN", "starting_structure": "a calculated one from the Materials Project"}, "ground_state": {"method": "r²SCAN", "program": "dft", "energy_above_hull_meV_per_atom": 0, "band_gap_eV": 5.2, "magnetic_order": "none"}, "notes_on_the_results": {"notes": ["Spin–orbit coupling doesn't change the gap in r²SCAN on this structure, and so is taken not to change HSE06's."], "on_the_method": {"known_error": "In our tests on 19 crystals other than halides to which it gave over 6 eV, HSE06 missed the measured gap, mostly an edge of absorption, by 0.65 eV on average, and was usually too narrow."}}, "run_times": {"this_property": ["HSE06 single point (52 atoms, 6 k-points): 2.9 min on 32 vCPUs (AMD EPYC).", "r²SCAN+SOC single point with band energies (52 atoms, 12 k-points, with a search for the band edges): 97 min on 16 vCPUs (Intel Xeon).", "Together these used 27 vCPU-hours.", "Of these, the runs added for a study of the band edges with spin–orbit coupling used 26 vCPU-hours."]}}